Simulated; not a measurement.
{"formula": "La(SeO4)F", "space_group": "C2/m", "property": "refractive index and optical absorption", "method": {"name": "r²SCAN by independent particles, moved to HSE06's gap, without excitons, local fields, phonons or spin–orbit coupling", "program": "dft", "known_error": "In our tests on 54 crystals with direct gaps over 1.2 eV, it missed the refractive index measured below the gap by 3% on average, while Abbe numbers were about a quarter too high, and absorption near the edge was often only half the measured."}, "notes": ["r²SCAN misplaces the f levels of La, so the transitions from or to them are unreliable.", "The onsets share the error of HSE06's gap. In our tests on 19 crystals other than halides to which it gave over 6 eV, HSE06 missed the measured gap, mostly an edge of absorption, by 0.65 eV on average, and was usually too narrow.", "The remaining notes are on the crystal's structure and ground state.", "The gap in r²SCAN is typically 20 to 30% too narrow, by our tests."], "values": {"refractive_index_at_long_wavelengths": 1.65, "electronic_permittivity": 2.73, "refractive_index_at_589_nm": 1.67, "refractive_index_at_589_nm_by_polarisation": {"along b": 1.64, "perpendicular to the ab plane": 1.69, "along a": 1.69}, "birefringence_at_long_wavelengths": 0.043, "birefringence_at_589_nm": 0.045, "abbe_number": 55, "onset_of_direct_absorption_at_1_per_μm_eV": 6.86, "onset_above_band_gap_eV": 0.44, "onset_of_direct_absorption_at_10_per_μm_eV": 7.35, "direct_absorption_at_589_nm_per_μm": 0, "efficiency_of_an_ideal_solar_cell_0.5_μm_thick_by_direct_absorption_percent": 0.0}, "structure": {"cell": {"a": 9.522, "b": 7.518, "c": 6.933, "beta": 105.54}, "sites": [["La", "4i", 0.2081, 0, 0.1304], ["Se", "4i", 0.3503, 0, 0.726], ["O", "4i", 0.2475, 0, 0.4979], ["O", "4i", 0.4774, 0, 0.2639], ["O", "8j", 0.1898, 0.3291, 0.1462], ["F", "4i", 0.0257, 0, 0.827]], "relaxed_in": "r²SCAN", "starting_structure": "a calculated one from the Alexandria database"}, "ground_state": {"method": "r²SCAN", "program": "dft", "energy_above_hull_meV_per_atom": 17, "magnetic_order": "none"}, "notes_on_the_results": {"notes": ["Every transition is moved up by 1.39 eV, which makes the least direct gap 6.42 eV, as in HSE06. That is also its band gap.", "The transition across r²SCAN's least direct gap, at Γ, is forbidden or nearly so: its Kane energy 2|p|²/m is under 0.01 eV. The first transition at that point whose mean Kane energy is 1 eV or more lies 0.79 eV higher.", "Direct absorption that is under 1 per μm, but can still matter in a thick piece, begins at the least direct gap of 6.42 eV.", "Some polarisation reaches 1 per μm at 6.80 eV, and at 6.95 eV all of them do, a spread of 0.15 eV. The first polarisation lies along b and the last nearly perpendicular to the bc plane, 90° apart.", "Up to 13 eV, the mean ε₂, smoothed, has peaks of 2.8 at 8.0 eV, 3.7 at 8.9 eV, 2.9 at 10.7 eV and 4.0 at 11.8 eV."]}, "run_times": {"this_property": ["HSE06 single point with band energies (14 atoms, 3×3×3 k-mesh, bands at 7 k-points): 18 s on 16 vCPUs (AMD EPYC).", "r²SCAN single point with independent-particle optics, 2 runs (14 atoms, 75 k-points): 18 s (1 k-point for the optics, 54 empty bands) and 4.0 min (73 empty bands) on 4 vCPUs (AMD EPYC).", "Together these used 22 vCPU-minutes."]}}